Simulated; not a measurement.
{"formula": "Y2Ni3AuSn4", "space_group": "P-4m2", "property": "relaxed structure and formation energy", "method": {"name": "r²SCAN", "program": "dft", "known_error": "On alloys and other crystals with few anions or none in our tests, it missed measured formation enthalpies by 0.05 eV per atom and volumes by 1.5% on average. Its competing phases and elements may have used any of our builds. Put on one zero, their energies agreed within 0.13 meV per atom in nine of ten, but about one magnetic run in fifty ended in another state."}, "notes": ["The values with spin–orbit coupling rest on a further run, with no atom moved. All the others leave it out.", "The hull is built from a list of measured and predicted phases of these elements, in the same method. Most of those were relaxed by a learned potential and then loosely by DFT, which in a few left the potential's cell as it was.", "In our tests the cohesive energies of 22 transition metals missed by 0.4 eV per atom on average, and a compound carries its elements' errors in proportion.", "The states at the Fermi level are averaged over about 0.1 eV.", "A label such as Ni1 counts that element's sites, in the structure's order.", "The formation energy is relative to hcp Y (ferromagnetic in r²SCAN, unlike the real metal; the moments lower that metal by about 40 meV per Y atom), ferromagnetic fcc Ni, fcc Au and grey Sn.", "Our list of phases has no other structure of this formula, so none was compared.", "r²SCAN puts grey tin, the reference for Sn, about 0.1 eV per atom too far below white tin, the metal (against the real difference in Mehl et al., arXiv:2010.07168). So a metal's formation energy can be about 0.1 eV too high for each Sn atom, as our fit to measured intermetallics also finds, with a wide scatter. That changes its energy above the hull only where elemental Sn is a competing phase."], "structure": {"cell": {"a": 4.384, "c": 10.398}, "sites": [["Y", "2g", 0, 0.5, 0.2486], ["Ni", "1a", 0, 0, 0], ["Ni", "2g", 0, 0.5, 0.622], ["Au", "1b", 0.5, 0.5, 0], ["Sn", "1c", 0.5, 0.5, 0.5], ["Sn", "1d", 0, 0, 0.5], ["Sn", "2g", 0, 0.5, 0.8562]], "relaxed_in": "r²SCAN", "before_relaxation": {"source": "a guess, made by putting other elements into a known structure and scaling its cell", "space_group": "P-4m2", "cell": {"a": 4.428, "c": 10.24}, "sites": [["Y", "2g", 0, 0.5, 0.2501], ["Ni", "1a", 0, 0, 0], ["Ni", "2g", 0, 0.5, 0.62], ["Au", "1b", 0.5, 0.5, 0], ["Sn", "1c", 0.5, 0.5, 0.5], ["Sn", "1d", 0, 0, 0.5], ["Sn", "2g", 0, 0.5, 0.8702]]}}, "values": {"formation_energy_eV_per_atom": -0.499, "energy_above_hull_meV_per_atom": 94, "cohesive_energy_eV_per_atom": 4.37, "band_gap_eV": 0.0, "states_at_fermi_level_per_eV_per_atom": 0.42, "unenhanced_sommerfeld_coefficient_mJ_per_K2_per_mol_of_atoms": 0.98, "density_g_per_cm3": 8.52, "volume_Å3_per_atom": 19.98, "magnetic_order": "none", "formation_energy_with_spin_orbit_eV_per_atom": -0.504, "band_gap_with_spin_orbit_eV": 0.0, "states_at_fermi_level_with_spin_orbit_per_eV_per_atom": 0.42, "dimensions_of_bonding": 3, "is_polar": false, "nearest_neighbours_Å": {"Ni–Sn": 2.44, "Au–Sn": 2.65, "Y–Sn": 3.29}, "neighbours": {"Y": "8 Sn (4 at 3.29 and 4 at 3.41 Å), 6 Ni (4 at 3.38 and 2 at 3.39 Å) and 2 Au at 3.39 Å [1 more Sn at 4.08 Å]", "Ni1": "4 Sn at 2.65 Å, 4 Au at 3.10 Å and 4 Y at 3.39 Å", "Ni2": "5 Sn (1 at 2.44 and 4 at 2.53 Å) and 4 Y at 3.38 Å", "Au": "4 Sn at 2.65 Å, 4 Ni at 3.10 Å and 4 Y at 3.39 Å", "Sn1 and Sn2": "4 Ni at 2.53 Å, 4 Sn at 3.10 Å and 4 Y at 3.41 Å [distorted cuboctahedron]", "Sn3": "3 Ni (1 at 2.44 and 2 at 2.65 Å), 2 Au at 2.65 Å and 4 Y at 3.29 Å"}, "lowest_mixture_of_other_formulas": [{"formula": "Ni6Sn5", "space_group": "C2/c", "share_of_atoms": 0.367, "formation_energy_eV_per_atom": -0.226, "structure_is_from": "our own calculations"}, {"formula": "YAuSn", "space_group": "F-43m", "share_of_atoms": 0.3, "formation_energy_eV_per_atom": -0.963, "structure_is_by_analogy": true}, {"formula": "YNiSn", "space_group": "Pnma", "share_of_atoms": 0.2, "formation_energy_eV_per_atom": -0.708, "structure_is_from": "the Materials Project"}, {"formula": "YNiSn2", "space_group": "Pnma", "share_of_atoms": 0.133, "formation_energy_eV_per_atom": -0.6, "structure_is_from": "the Materials Project"}], "energy_above_that_mixture_meV_per_atom": 94}, "notes_on_the_results": {"notes": ["DFT reaches this structure both by itself and after a learned potential has taken the relaxation's first steps. No distortion of lower symmetry was looked for, except any that an order of spins or orbitals brings, so the crystal may be unstable against one.", "The YAuSn in the mixture lies 51 meV per atom below a measured form, which is in space group P6_3mc (COD 1510305).", "No lower state came from starting with parallel or opposed spins. The first, coarse run had moments, which died in the relaxation."]}, "run_times": {"relaxation_and_ground_state": ["The learned potential PET-OMat, first guess at the structure, which DFT may not use (10 atoms): 7 s on 4 vCPUs (AMD EPYC).", "r²SCAN single point, 10 runs (10 atoms): from 14 s (75 k-points, spin-polarised) to 45 s (432 k-points) on 4 vCPUs (Intel Xeon), summing to 4.2 min.", "r²SCAN single point, 3 runs (20 atoms, spin-polarised, light settings): from 21 s (98 k-points) to 28 s (100 k-points) on 16 vCPUs, summing to 71 s.", "r²SCAN relaxation, 2 runs (10 atoms, 196 k-points, spin-polarised, 5 steps): 21 to 23 s each on 16 vCPUs (Intel Xeon).", "r²SCAN relaxation (10 atoms, 72 k-points, 5 steps): 29 s on 4 vCPUs (Intel Xeon).", "r²SCAN single point with band energies (10 atoms, 256 k-points, bands at 115 k-points): 14 s on 16 vCPUs (Intel Xeon).", "r²SCAN single point with density of states (10 atoms, 147 k-points, 1,176-point k-mesh for the density of states): 41 s on 16 vCPUs (Intel Xeon).", "r²SCAN+SOC single point with density of states (10 atoms, 147 k-points, 1,176-point k-mesh for the density of states): 22 s on 16 vCPUs (AMD EPYC).", "Together these used 71 vCPU-minutes."]}}